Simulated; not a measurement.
{"material": "amorphous Sn₆₃Ge₂₇Zn₁₀ oxide", "nominal_atomic_percent": {"Ge": 9.31, "O": 65.52, "Sn": 21.72, "Zn": 3.45}, "how_its_cells_were_made": "The learned potential PET-MAD-S 1.6 cooled 6 melts of about 100 atoms (starting temperature 3300 to 3800 K) at 73 to 84 K/ps, with its pressure corrected to DFT's, to 45% of their starting temperature, and then to 300 K in a few ps. VASP, in r²SCAN+rVV10 without spin, then relaxed each glass's atoms and volume at 0 K. Springs kept the hot anions from pairing. So fast a quench leaves more disorder than a real glass has, and the composition may really crystallise or unmix.", "cells": 6, "density": {"method": "The volume that VASP's r²SCAN+rVV10 gave after the learned potential's quench.", "known_error": "It was 4% from the measured density (root mean square) in 45 oxide glasses and dense films.", "g_per_cm3": 5.98}, "thermal_conductivity": {"method": "Calculated by the harmonic theory of Allen and Feldman, in r²SCAN+rVV10 without spin, by our plane-wave PAW DFT code. That relaxed each cell's atoms again at its volume, to 0.003 eV/Å, and found its force constants by perturbation theory, at 500 eV and Γ. They were interpolated to 4×4×4 wavevectors, with the long-ranged forces of the Born charges. A mode's diffusivity sums its couplings to the others by the heat flux, and we gave that sum's delta function a Gaussian's standard deviation of 1.1 meV, which is four spacings of the lower half of the modes. The modes have Bose–Einstein statistics, and the structure is frozen at every temperature. Anharmonicity, the long free paths of sound waves, any electrons' heat and a film's interfaces are left out.", "known_error": "It usually reads low, and it failed its check on films. For about 55 bulk oxide glasses at room temperature, it gave a median 0.8 of the measured value, and 0.65 to 1.1 for eight in ten. About a quarter of those were measured as diffusivities, which we multiplied by our own heat capacities. For 19 oxide and nitride films the median was 0.8 too, but that range was 0.5 to 1.6, and it predicted the changes between one laboratory's films no better than assuming none. In–Zn and In–Ga–Zn oxides read 0.45 to 0.75, and no oxide of Hf or Zr could be checked. Other temperatures are nearly unchecked, and the cold values can be much lower still, as Si₃N₄'s was at 100 K.", "numerical_tests": "In tests on three to fourteen oxide cells each, other k-points, a higher cutoff or HSE06 moved the value at 300 K by under 2%. Twice the atoms moved Al₂O₃'s by 2%, and SiO₂'s by −1 ± 8%. VASP's force constants, with our own sum, agreed within 3% in two cells.", "cautions": ["Some of these results are doubtful; see the notes after them."], "at_300_k_w_per_m_k": 0.749, "its_standard_error_over_the_cells": 0.02, "by_cell_at_300_k_w_per_m_k": {"1": 0.689, "2": 0.733, "3": 0.763, "4": 0.815, "5": 0.719, "6": 0.774}, "thermal_diffusivity_at_300_k_mm2_per_s": 0.306, "by_temperature_w_per_m_k": {"100 K": 0.419, "150 K": 0.552, "200 K": 0.642, "250 K": 0.705, "300 K": 0.749, "400 K": 0.803, "500 K": 0.834, "600 K": 0.852}, "notes_on_the_results": {"cautions": ["In cell 4, some interpolated modes away from Γ are imaginary, and are left out."]}}, "minimum_thermal_conductivity": {"method": "Cahill and Pohl's formula, for comparison, with the speeds of sound from Voigt's averages of VASP's r²SCAN+rVV10 elastic constants. For those a learned potential proposed how the ions follow a strain.", "known_error": "For about 75 oxides and nitrides, the value at 300 K was a median 1.0 times the measured one, and 0.7 to 1.6 for eight in ten. Such cells' Young's moduli average about a fifth under the measured ones, so the speeds are probably a tenth low.", "longitudinal_and_transverse_speeds_km_per_s": [4.96, 2.61], "at_300_k_w_per_m_k": 0.94, "at_high_temperature_w_per_m_k": 1.0}, "thermodynamics": {"method": "Our harmonic sums over the same r²SCAN+rVV10 modes of our DFT code, at constant volume.", "known_error": "They weren't checked against measurements. They leave out anharmonicity, expansion, the glass transition and the configurational entropy.", "heat_capacity_j_per_g_k": {"100 K": 0.173, "150 K": 0.256, "200 K": 0.321, "250 K": 0.371, "300 K": 0.409, "400 K": 0.458, "500 K": 0.486, "600 K": 0.504}, "vibrational_entropy_at_300_k_j_per_k_and_mole_of_atoms": 19.7, "zero_point_energy_mev_per_atom": 70.8}, "vibrations": {"method": "Our sums over the same harmonic r²SCAN+rVV10 modes and Allen–Feldman diffusivities of our DFT code, with the cells pooled. A participation ratio is 1 where all atoms share a mode's energy equally.", "known_error": "They weren't checked against measurements. In four cells of various glasses, VASP's wavenumbers agreed within about 5 cm⁻¹ (root mean square). So small a cell describes the lowest band poorly, and overstates a localised mode's participation ratio.", "columns": ["per cent of the modes", "their mean diffusivity in mm²/s", "per cent of the conductivity at 300 K", "their mean participation ratio at Γ", "per cent of the infrared intensity at Γ, by the Born charges of every cell"], "by_wavenumber_per_cm": {"0 to 50": [1.7, 0.849, 6.4, 0.2, 0.2], "50 to 100": [7.4, 0.508, 16.2, 0.27, 1.1], "100 to 150": [9.6, 0.423, 17.4, 0.33, 2.4], "150 to 200": [9.4, 0.374, 14.7, 0.39, 3.8], "200 to 250": [9.2, 0.315, 11.6, 0.4, 5.7], "250 to 300": [8.3, 0.259, 8.2, 0.39, 7.6], "300 to 350": [6.7, 0.214, 5.2, 0.35, 7.7], "350 to 400": [5.5, 0.191, 3.6, 0.29, 6.5], "400 to 450": [5.3, 0.178, 3.0, 0.24, 7.8], "450 to 500": [6.1, 0.194, 3.5, 0.24, 9.3], "500 to 550": [5.5, 0.212, 3.1, 0.23, 9.9], "550 to 600": [4.5, 0.203, 2.2, 0.19, 7.6], "600 to 650": [3.9, 0.197, 1.7, 0.18, 7.0], "650 to 700": [3.9, 0.171, 1.3, 0.15, 6.4], "700 to 750": [4.0, 0.133, 0.9, 0.14, 4.9], "750 to 800": [3.7, 0.112, 0.6, 0.11, 4.8], "800 to 850": [2.4, 0.092, 0.3, 0.08, 3.4], "850 to 900": [2.2, 0.054, 0.1, 0.05, 2.7], "900 to 950": [0.6, 0.025, 0.0, 0.02, 1.0], "950 to 1000": [0.1, 0.022, 0.0, 0.01, 0.1]}}, "dielectric_response": {"method": "Perturbation theory in r²SCAN+rVV10 by our DFT code, on a shifted 2×2×2 mesh, with the ions' part from the harmonic modes at Γ. One soft mode can dominate that part in a cell, so these are medians over every cell.", "known_error": "These weren't themselves checked against measurements. In 356 oxide cells both constants were a median 2% above those of a method in VASP, whose static constant erred by about 25% against measured oxides. That one was 1.6 to 1.8 times too high for five of nine films with much La or Zr, and only 0.4 to 0.6 of the four highest measured constants, those of Nb₂O₅, SrTa₂O₆, LaLuO₃ and a bismuth borate.", "electronic_dielectric_constant": 4.07, "static_dielectric_constant": 14.3, "mean_born_charges_e": {"Ge": 3.63, "O": -2.0, "Sn": 4.13, "Zn": 2.27}}, "run_times": ["r²SCAN+rVV10 relaxation, perturbation theory with a field and Allen–Feldman sums in our DFT code, 6 runs (98 to 102 atoms): 628 to 729 s each on 16 vCPUs (AMD EPYC)."]}